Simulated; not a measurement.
{"formula": "Zr4FeCo", "space_group": "I422", "property": "relaxed structure and formation energy", "method": {"name": "r²SCAN", "program": "dft", "known_error": "On magnetic metals in our tests, it missed measured formation enthalpies by 0.08 eV per atom and volumes by 2% on average. Its competing phases and elements may have used any of our builds. Put on one zero, their energies agreed within 0.13 meV per atom in nine of ten, but about one magnetic run in fifty ended in another state."}, "notes": ["A learned potential took the relaxation's first steps, and DFT finished it. No distortion of lower symmetry was looked for, except any that an order of spins or orbitals brings, so the crystal may be unstable against one.", "The hull is built from a list of measured and predicted phases of these elements, in the same method. Most of those were relaxed by a learned potential and then loosely by DFT, which in a few left the potential's cell as it was.", "In our tests the cohesive energies of 22 transition metals missed by 0.4 eV per atom on average, and a compound carries its elements' errors in proportion.", "The states at the Fermi level are averaged over about 0.1 eV.", "The formation energy is relative to ω-Zr (lower in r²SCAN than its usual form), ferromagnetic bcc Fe and ferromagnetic fcc Co (lower in r²SCAN than its usual form).", "Our list of phases has no other structure of this formula, so none was compared.", "The relaxed crystal is itself among the listed phases, one from the Materials Project.", "r²SCAN puts the magnetic metals Cr, Fe and Co too low in energy beside many of their compounds, so one that has been made can seem unstable, most of all where that element is among its competing phases. In our tests, the formation energies of CoSb, Co₂P, Zr₂Co, HfCo₂, FeGe, FeSi and Cr₃Si lay about 0.1 to 0.2 eV per atom above measured ones, but those of Pt's alloys with Cr or Fe (CrPt₃, FePt, FePt₃ and Fe₃Pt) lay about as far below.", "r²SCAN can give a metal moments that are too large, or that the real one lacks, and can choose the wrong order."], "caution": "Some of these results are doubtful; see the notes after them.", "structure": {"cell": {"a": 6.303, "c": 5.662}, "sites": [["Zr", "8j", 0.3238, 0.8238, 0.25], ["Fe", "2a", 0, 0, 0], ["Co", "2b", 0, 0, 0.5]], "relaxed_in": "r²SCAN", "before_relaxation": {"source": "a calculated one from the Materials Project", "space_group": "I422", "cell": {"a": 6.288, "c": 5.683}, "sites": [["Zr", "8j", 0.323, 0.823, 0.25], ["Fe", "2a", 0, 0, 0], ["Co", "2b", 0, 0, 0.5]]}}, "values": {"formation_energy_eV_per_atom": -0.075, "energy_above_hull_meV_per_atom": 81, "cohesive_energy_eV_per_atom": 5.43, "band_gap_eV": 0.0, "states_at_fermi_level_per_eV_per_atom": 0.75, "unenhanced_sommerfeld_coefficient_mJ_per_K2_per_mol_of_atoms": 1.77, "density_g_per_cm3": 7.08, "volume_Å3_per_atom": 18.74, "magnetic_order": "antiferromagnetic", "kind_of_order_is_decided_in_this_method": true, "net_moment_μB_per_formula_unit": 0.0, "dimensions_of_bonding": 3, "is_polar": false, "nearest_neighbours_Å": {"Zr–Co": 2.72, "Zr–Fe": 2.72}, "neighbours": {"Zr": "2 Fe at 2.72 Å, 2 Co at 2.72 Å and 11 Zr at 3.12 to 3.60 Å", "Fe": "8 Zr at 2.72 Å and 2 Co at 2.83 Å", "Co": "8 Zr at 2.72 Å and 2 Fe at 2.83 Å"}, "lowest_mixture_of_other_formulas": [{"formula": "Zr", "share_of_atoms": 0.417}, {"formula": "ZrCo", "space_group": "Pm-3m", "share_of_atoms": 0.333, "formation_energy_eV_per_atom": -0.318, "structure_is_from": "the Materials Project"}, {"formula": "ZrFe2", "space_group": "Fd-3m", "share_of_atoms": 0.25, "formation_energy_eV_per_atom": -0.199, "structure_is_from": "the Materials Project"}], "energy_above_that_mixture_meV_per_atom": 81}, "notes_on_the_results": {"notes": ["In its magnetic order, a distortion strains the crystal by up to 0.2%, which is averaged out in the structure that is given."]}, "run_times": {"relaxation_and_ground_state": ["The learned potential PET-OMat, first guess at the structure, which DFT may not use (6 atoms): 11 s on 4 vCPUs (AMD EPYC).", "r²SCAN single point, 2 runs (spin-polarised): 2.2 min (6 atoms, 5×5×5 k-mesh) and 4.3 min (12 atoms, 48 k-points) on 4 vCPUs.", "r²SCAN relaxation, 2 runs (6 atoms, spin-polarised): 35 s (768 k-points, 4 steps) and 39 s (7×7×7 k-mesh, 5 steps) on 4 vCPUs.", "r²SCAN single point, 14 runs: from 9 s (6 atoms, 7×7×7 k-mesh, light settings) to 81 s (12 atoms, 144 k-points, spin-polarised, light settings) on 4 vCPUs, summing to 6.4 min.", "r²SCAN single point, 6 runs (spin-polarised): from 26 s (12 atoms, 128 k-points, light settings) to 78 s (12 atoms, 180 k-points, light settings) on 16 vCPUs, summing to 5.2 min.", "r²SCAN single point (6 atoms, 768 k-points, spin-polarised): 36 s on 4 vCPUs (Intel Xeon 6975P-C).", "r²SCAN relaxation, 6 runs (spin-polarised): from 16 s (6 atoms, 7×7×7 k-mesh, 6 steps) to 43 s (12 atoms, 180 k-points, 5 steps) on 16 vCPUs, summing to 2.9 min.", "r²SCAN single point with band energies (12 atoms, 384 k-points, bands at 193 k-points, spin-polarised): 58 s on 16 vCPUs (AMD EPYC).", "Together these used 3.4 vCPU-hours."]}}